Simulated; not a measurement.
{"formula": "C7H6ClNS", "space_group": "P-1", "property": "spin–orbit splittings at the band edges", "method": {"name": "r²SCAN with spin–orbit coupling", "program": "dft", "known_error": "In our tests on 11 semiconductors with no atom heavier than tellurium, r²SCAN's split-off energies were typically 5% under the measured ones (in Carrier and Wei, arXiv:cond-mat/0403409), while its gaps are usually too narrow, and its spin splittings have had only one test against measurement (Sakano et al., arXiv:1205.3005)."}, "notes": ["The bands, and so the gap, were made self-consistent with spin–orbit coupling, with no atom moved.", "The crystal has an inversion, which with time reversal keeps every level twofold, so no band's spins are split.", "Coordinates of k are in the reciprocal axes of the conventional cell.", "The remaining notes are on the crystal's structure and ground state.", "In a crystal of molecules, the gap in r²SCAN+rVV10 was typically 35 to 45% narrower than by G₀W₀ in our tests."], "structure": {"cell": {"a": 3.852, "b": 5.585, "c": 16.476, "alpha": 91.02, "beta": 95.71, "gamma": 90.65}, "sites": [["C", "2i", -0.0032, 0.2546, 0.2332], ["C", "2i", 0.0584, 0.7879, 0.6864], ["C", "2i", 0.0623, 0.3725, 0.3756], ["C", "2i", 0.176, 0.4618, 0.2133], ["C", "2i", 0.2359, 0.5784, 0.3551], ["C", "2i", 0.2595, 0.5052, 0.1288], ["C", "2i", 0.2919, 0.6261, 0.2753], ["H", "2i", 0.0219, 0.3385, 0.4385], ["H", "2i", 0.1064, 0.8753, 0.8129], ["H", "2i", 0.1429, 0.1581, 0.0935], ["H", "2i", 0.1978, 0.9477, 0.6711], ["H", "2i", 0.2789, 0.3379, 0.0184], ["H", "2i", 0.4315, 0.7855, 0.2599], ["N", "2i", 0.2008, 0.3255, 0.0756], ["S", "2i", 0.4304, 0.7662, 0.1006], ["Cl", "2i", 0.3993, 0.7774, 0.4325]], "relaxed_in": "r²SCAN+rVV10", "starting_structure": "a measured one from the Crystallography Open Database"}, "values": {"r²SCAN_gap_without_the_coupling_eV": 2.46, "r²SCAN_gap_with_the_coupling_eV": 2.46, "valence_top_at": "zone-boundary point k = (0.5, 0, 0)", "conduction_bottom_at": "zone-boundary point k = (0, 0.5, 0)", "valence_spin_splitting_meV": 0, "valence_spin_splitting_coefficient_α_eV_Å": 0, "conduction_spin_splitting_meV": 0, "conduction_spin_splitting_coefficient_α_eV_Å": 0}, "ground_state": {"method": "r²SCAN+rVV10", "program": "dft", "energy_above_hull_meV_per_atom": 245, "magnetic_order": "none"}, "notes_on_the_results": {"notes": ["Without the coupling, neither edge is a threefold level that lies clear of the other bands, so no split-off energy is given.", "The remaining notes are on the crystal's structure and ground state.", "Its volume ends 7% smaller than in the measured structure from which it began. The calculation leaves out thermal and zero-point expansion."]}, "run_times": {"this_property": ["r²SCAN single point, 2 runs (32 atoms): 5 s (30 k-points) and 12 s (120 k-points) on 16 vCPUs (AMD EPYC).", "r²SCAN single point with band energies, 2 runs (32 atoms, 30 k-points): 6 s (bands at 51 k-points) and 7 s (bands at 91 k-points) on 16 vCPUs (AMD EPYC).", "r²SCAN+SOC single point with band energies (32 atoms, 30 k-points, with a search for the band edges over many further k-points): 17 s on 16 vCPUs (AMD EPYC).", "Together these used 13 vCPU-minutes."]}}